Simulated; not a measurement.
{"formula": "HfP", "space_group": "P6_3/mmc", "property": "phonon-limited electrical resistivity", "method": {"name": "Harmonic phonons and their coupling to the electrons by linear response in r²SCAN, without spin–orbit coupling, and then the Boltzmann equation, whose result our own script scales to the converged plasma energy", "program": "dft", "known_error": "In our tests it gave 0.35 to 1.6 times the measured resistivities of 37 compounds, and typically 0.85 times."}, "notes": ["The mesh of phonons stands for a supercell 12 Å wide. The electrons' smearing of 0.4 eV, with which the phonons were calculated, can hide a weak charge-density wave. For the sums over the Fermi surface, the phonons and their coupling were interpolated onto a much denser mesh.", "The resistivity that is given without an axis is the inverse of the conductivity's mean over directions, the mean free path is a mean too, and the plasma energy a root mean square.", "In our tests on 20 superconductors, λ in r²SCAN was typically 1.5 times the value inferred from experiment."], "caution": "Some of these results are doubtful; see the notes after them.", "structure": {"cell": {"a": 3.665, "c": 12.348}, "sites": [["Hf", "4f", "1/3", "2/3", 0.6163], ["P", "2a", 0, 0, 0], ["P", "2c", "1/3", "2/3", 0.25]], "relaxed_in": "r²SCAN", "starting_structure": "a calculated one from the Materials Project"}, "values": {"resistivity_300K_microohm_cm": 28, "resistivity_by_axis_300K_microohm_cm": {"a": 24, "c": 42}, "resistivity_rise_300K_percent_per_K": 0.37, "resistivity_77K_microohm_cm": 4.4, "resistivity_of_8nm_wire_along_best_of_three_axes_300K_microohm_cm": 45, "current_weighted_mean_free_path_300K_nm": 9.6, "drude_lifetime_300K_fs": 16, "electronic_thermal_conductivity_by_wiedemann_franz_300K_W_per_m_K": 26, "plasma_energy_eV": 3.3, "plasma_energy_by_axis_eV": {"a": 3.7, "c": 2.5}, "root_mean_square_fermi_speed_1e6_m_per_s": 0.52, "states_of_both_spins_at_fermi_level_per_eV_per_atom": 0.28, "electron_phonon_coupling_lambda": 0.26, "transport_electron_phonon_coupling": 0.3, "phonon_energy_below_which_half_of_the_transport_coupling_lies_meV": 14, "phonon_energy_below_which_half_of_the_resistivity_at_77K_lies_meV": 14}, "ground_state": {"method": "r²SCAN", "program": "dft", "energy_above_hull_meV_per_atom": 0, "magnetic_order": "none"}, "notes_on_the_results": {"notes": ["In μΩ cm, the resistivity is 1207 times the transport coupling, λ_tr, over the square of the plasma energy in eV, times 0.94 for how fully 300 K excites the phonons, and times 0.93 for the rest: the current favours the states that scatter least, and the bands change within kT of the Fermi level. The rise with temperature and the value at 77 K are by Ziman's formula, which at 77 K lay 10 to 80% above the full Boltzmann equation in our tests.", "The wire is a square one along a, the best of three directions at right angles, whose walls scatter every electron diffusely. Wires in other directions may differ: in our two tests on cubic metals, they gave up to 7% more in NiAl, and about twice as much in ReO₃.", "The mean free path isn't scaled to the converged plasma energy, and its convergence with the mesh for the Fermi surface wasn't checked. With an eighth of the points on the mesh for the Fermi surface, the resistivity comes out 6% higher, and changes by up to 9% along single directions, and the wire's differs by 3%. That is usually mostly the coarser mesh's own error, and no error bar. The full mesh's density of states is within 3% of the converged one. The phonons' own mesh wasn't refined. At q = (0, 0, 0.5) and q = (0.5, 0, 0.5) in the reciprocal axes of the cell that is given, where a distortion would double the primitive cell, the phonons are merely interpolated, so an instability there could be missed."]}, "run_times": {"this_property": ["r²SCAN single point, 2 runs (8 atoms): 9 s (98 k-points) and 14 s (784 k-points) on 4 vCPUs.", "r²SCAN relaxation (8 atoms, 300 k-points, 3 steps): 12 s on 4 vCPUs (AMD EPYC).", "r²SCAN DFPT electron–phonon coupling with its ground state, Boltzmann resistivity and Eliashberg equations (8 atoms, 432 k-points, 16-point q-mesh, 8,192-point fine k- and q-mesh): 32 min on 60 vCPUs (Intel Xeon).", "Together these used 32 vCPU-hours."]}}